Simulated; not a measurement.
{"formula": "La5AsSe4", "space_group": "I4/mmm", "property": "electric field gradients and quadrupole couplings", "method": {"name": "r²SCAN+rVV10", "program": "dft", "known_error": "In our tests on 74 crystals, 83 quadrupole couplings of various elements lay typically 10% from the measured ones, and within 25% four times in five, though small ones can be far off."}, "notes": ["The gradients are for atoms at rest. Vzz is the tensor's principal value of largest size. A coupling is the size of eQVzz/h, for the isotope's tabulated quadrupole moment Q (Stone, IAEA, INDC(NDS)-0833, 2021). A site's number counts its element's sites in the structure's order."], "caution": "Some of these results are doubtful; see the notes after them.", "values": {"sites": {"La1": {"Vzz_1e21_V_per_m2": 8.21, "asymmetry": 0.0, "isotope": "139La", "quadrupole_coupling_size_MHz": 40.9, "highest_NQR_line_MHz": 8.76}, "La2": {"Vzz_1e21_V_per_m2": -0.54, "asymmetry": 0.0, "isotope": "139La", "quadrupole_coupling_size_MHz": 2.69, "highest_NQR_line_MHz": 0.576}, "La3": {"Vzz_1e21_V_per_m2": -3.56, "asymmetry": 0.0, "isotope": "139La", "quadrupole_coupling_size_MHz": 17.7, "highest_NQR_line_MHz": 3.8}, "As": {"Vzz_1e21_V_per_m2": -0.32, "asymmetry": 0.0, "Vzz_axis": "along c (towards a neighbouring La)", "isotope": "75As", "quadrupole_coupling_size_MHz": 2.4, "highest_NQR_line_MHz": 1.2}, "Se1": {"Vzz_1e21_V_per_m2": -0.14, "asymmetry": 0.0}, "Se2": {"Vzz_1e21_V_per_m2": -0.34, "asymmetry": 0.0}}}, "structure": {"cell": {"a": 4.313, "c": 30.482}, "sites": [["La", "2a", 0, 0, 0], ["La", "4e", 0, 0, 0.2011], ["La", "4e", 0, 0, 0.4011], ["As", "2b", 0, 0, 0.5], ["Se", "4e", 0, 0, 0.1006], ["Se", "4e", 0, 0, 0.3006]], "relaxed_in": "r²SCAN+rVV10", "starting_structure": "a calculated one from the Alexandria database"}, "ground_state": {"method": "r²SCAN+rVV10", "program": "dft", "energy_above_hull_meV_per_atom": 6, "magnetic_order": "none"}, "notes_on_the_results": {"notes": ["At As, a coarser mesh of k-points changes the gradient by 8%.", "By Löwdin's projections, As's p orbital along the axis of Vzz holds 1.31 electrons, and the two across it 1.31 each on average. These counts move charge from anions to cations, so they compare only between sites with like neighbours, and to about 0.03 electron. In our tests an imbalance of under 0.2 electron followed the gradient poorly.", "At La1, La2, La3, Se1 and Se2, a coarser mesh of k-points may change the gradient by up to a quarter, or by 0.04 × 10²¹ V/m² where it is small."]}, "run_times": {"this_property": ["r²SCAN+rVV10 single point with electric field gradients, 2 runs (10 atoms): 12 s (675 k-points) and 26 s (1,600 k-points) on 16 vCPUs (AMD EPYC).", "r²SCAN+rVV10 single point (10 atoms, 324 k-points): 44 s on 4 vCPUs (AMD EPYC).", "Together these used 13 vCPU-minutes."]}}